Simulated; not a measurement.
{"formula": "CoZn4", "space_group": "I4/m", "property": "orbital make-up of the electronic states", "method": {"name": "r²SCAN, with Löwdin's projections of the states", "program": "our DFT code", "known_error": "In our tests on 61 crystals, our DFT code and VASP agreed within 0.05 eV on a centre and 1 point on a share nine times in ten, but another choice of orbitals often changes a share by 10 to 60% of itself, and typically moves a centre by 0.1 eV, or by 0.3 for an early metal's d and 0.7 for a metal's p."}, "notes": ["Our DFT code projects the states on free atoms' orbitals, made orthogonal by Löwdin's method, and our own script averages over energy, so counts and shares are approximate.", "A shell's centre is the mean energy of the middle 80% of its filled states, over all its element's atoms, and its marks are the means around their 10% and 90% points. Its count includes its share of the bonds, so a formally empty shell has one too.", "In our tests against measurement (in arXiv:1505.05245 and arXiv:2007.11150), r²SCAN put the d states of Zn and Cd 1.6 to 3.2 eV too high.", "Energies are from the Fermi level, and states are counted down to −12 eV, or −17 for Zn 3d. A shell may have gaps between its marks, so its centre is a mean and needn't be a level. Weight in a distant band can pull a mark far out, and the centre too.", "Densities of states are of both spins, and are converged to about 5%, except beside narrow peaks and in dips. Those at the Fermi level are averaged over about 0.1 eV, so beside a steep edge they take in its tail.", "The remaining notes are on the crystal's structure and ground state.", "r²SCAN puts the magnetic metals Cr, Fe and Co too low in energy beside many of their compounds, so one that has been made can seem unstable, most of all where that element is among its competing phases.", "r²SCAN can give a metal moments that are too large, or that the real one lacks, and can choose the wrong order."], "caution": "Some of these results are doubtful; see the notes after them.", "values": {"filled_shells": {"Co 3d": {"electrons_per_atom": 8.1, "centre_eV": -1.94, "lower_mark_eV": -3.6, "upper_mark_eV": -0.8}, "Zn 3d": {"electrons_per_atom": 10.0, "centre_eV": -7.78, "lower_mark_eV": -8.5, "upper_mark_eV": -7.1}}, "states_at_the_fermi_level_per_eV_per_atom": 0.14, "mean_states_per_eV_per_atom_in_ranges_from_the_fermi_level": {"−1.5 to 0 eV": 0.61, "−0.3 to 0 eV": 0.25, "0 to 0.3 eV": 0.12, "0 to 1.5 eV": 0.32}, "shares_at_the_fermi_level_percent": {"Co 3d": 27, "Zn 3d": 2, "the rest": 71}, "states_at_the_fermi_level_per_eV_per_atom_of_its_element": {"Co 3d": 0.18, "Zn 3d": 0.004}}, "structure": {"cell": {"a": 6.089, "c": 3.496}, "sites": [["Co", "2a", 0, 0, 0], ["Zn", "8h", 0.2082, 0.4002, 0]], "relaxed_in": "r²SCAN", "starting_structure": "a calculated one from the Alexandria database"}, "ground_state": {"method": "r²SCAN", "program": "our DFT code", "energy_above_hull_meV_per_atom": 40, "magnetic_order": "ferromagnetic"}, "notes_on_the_results": {"notes": ["Within 1.5 eV of the Fermi level the density of states, per eV and atom and averaged over about 0.1 eV, is highest (1.08) at −1.05 eV. It stays above half of that from −2.78 to −0.68 eV, which reaches beyond those 1.5 eV. Within 1.5 eV of the Fermi level it is lowest (0.11) at +0.30 eV.", "The rest of the states lies in shells that aren't named, such as most elements' outer s, or in no orbital, as between the atoms. At the Fermi level it is so large that the named shells are a poor description. Most metals' empty p shells aren't projected on, so their neighbours' counts and shares take in part of that weight."]}, "run_times": {"this_property": ["Our DFT code, r²SCAN single point with density of states (5 atoms, 12×12×12 k-mesh, 22×22×22 k-mesh for the density of states, spin-polarised): 52 s on 16 vCPUs (AMD EPYC)."]}}